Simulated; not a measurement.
{"formula": "Pd3Cu2Sn", "space_group": "Cmmm", "property": "optical response and colour of a metal", "method": {"name": "r²SCAN", "program": "dft", "known_error": "In our tests on 21 metals, its reflectance near 633 nm missed the measured one by 4 percentage points in the median, but by 19 to 28 in copper, TiN and AuAl₂, and in an earlier test by 38 in VN."}, "notes": ["The spectrum is that of independent particles, without local fields or spin–orbit coupling. The free electrons' damping isn't calculated, but taken as 0.1 eV. The transitions between bands are smeared by 0.1 eV, and their lifetimes, which would smooth peaks and dips, are left out.", "A reflectance is a flat surface's at normal incidence, and the colour is that of its mirror reflection in daylight. They and ε are means over polarisations. The film is free-standing and has that mean ε, and the sunlight is AM1.5G. The sphere is far smaller than the wavelength, and a value for a range is a mean over photon energy.", "r²SCAN puts the filled d bands of Cu too high, so any transitions from them begin too low, in a true metal by some tenths of an eV.", "The lowest plasmon is taken as the first energy at which ε₁ rises through zero with an ε₂ under 2, or under 5 if that zero is sharp."], "structure": {"cell": {"a": 4.5, "b": 13.538, "c": 5.783}, "sites": [["Pd", "4k", 0, 0, 0.2382], ["Pd", "8n", 0, 0.3346, 0.2436], ["Cu", "2b", 0.5, 0, 0], ["Cu", "2c", 0.5, 0, 0.5], ["Cu", "4i", 0, 0.1676, 0], ["Sn", "4j", 0, 0.1603, 0.5]], "relaxed_in": "r²SCAN", "starting_structure": "a calculated one from the Alexandria database"}, "values": {"unscreened_plasma_energy_of_free_electrons_eV": 5.28, "least_unscreened_plasma_energy_over_polarisations_eV": 4.82, "polarisation_of_plasmon_and_onset": "along a", "lowest_plasmon_eV": null, "interband_onset_eV": null, "reflectance_percent": {"450 nm": 51, "550 nm": 58, "633 nm": 61, "650 nm": 62}, "permittivity_at_633_nm": {"ε1": -7.4, "ε2": 15}, "interband_ε2": {"0.5 eV": 96, "0.75 eV": 49, "1 eV": 25, "1.25 eV": 20, "1.5 eV": 19, "2 eV": 14, "3 eV": 8.8, "5 eV": 5.8}, "plasmonic_quality_−ε1/ε2_at_633_nm": 0.51, "colour_CIELAB": {"L*": 81, "a*": -1, "b*": 7, "C*": 7}, "sunlight_absorbed_by_an_opaque_piece_percent": 34, "daylight_through_a_10_nm_film_percent": 31, "width_of_hyperbolic_range_eV": 0.0, "absorption_of_a_small_sphere_in_water_um2_per_um3": {"400 to 700 nm": 23, "700 to 1350 nm": 5.2}, "mean_interband_ε2_from_800_to_2500_nm": 36}, "ground_state": {"method": "r²SCAN", "program": "dft", "energy_above_hull_meV_per_atom": 46, "magnetic_order": "none"}, "notes_on_the_results": {"notes": ["The free electrons' plasma energy is 5.28 eV (5.7 along a, 5.2 along b and 4.8 along c). The plasmon is given for light polarised along a, where the crystal conducts best. That polarisation's ε₁ first rises through zero at 4.39 eV, but with an ε₂ of 5.7 that is too damped to count as a plasmon. That polarisation has no plasmon up to 24 eV.", "For light polarised along a, the ε₂ of the transitions between bands is already over 1 at 0.3 eV, the lowest energy that is looked at, so no onset is given.", "At 633 nm, depending on the polarisation, it reflects 63% along a, 64% along b and 55% along c, a contrast of 9 points.", "The absorption of a small sphere of it in water has no strong, clear peak between 0.5 and 5 eV, but rises to 60 μm² per μm³ by 5 eV. The sphere's plasmon needs ε₁ near −3.5 and a small ε₂.", "From 6.59 eV to 7.90 eV, ε₁ is negative for one polarisation and positive for another, and that is the widest of several such stretches. But to count as hyperbolic it has to be larger in size than ε₂ in both, and no such range is 0.05 eV wide. Within that stretch it comes nearest at 7.04 eV, where ε is −0.21 + 4.7i along a, −0.35 + 4.5i along b and 0.36 + 5.1i along c."]}, "run_times": {"this_property": ["r²SCAN single point with independent-particle optics (12 atoms, 320 k-points, 80-point k-mesh for the optics, 193 bands, k·p interpolation between the k-points): 2.8 min on 4 vCPUs (Intel Xeon)."]}}